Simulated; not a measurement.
{"formula": "LaPd5Sn2", "space_group": "Immm", "property": "Bader charges", "method": {"name": "r²SCAN, with Bader's analysis of the density", "program": "our DFT code", "known_error": "In our tests on over 100 crystals, our DFT code's and VASP's mean charges of an element differed by 0.01 e in the median, and by about 0.3 e at most, in perchlorates, where our DFT code's match a calculation with all the electrons."}, "notes": ["Sites are numbered by element in the order of the structure's list, and are given only where an element's atoms differ by 0.05 e or more.", "A Bader charge is not an oxidation state: in a salt it's usually smaller, and in an alloy it also counts how the atoms share the space.", "Our own script averages the atoms' charges, and gives any maximum of the density on a bond between two like atoms of a non-metal or metalloid to those atoms.", "Electrons between the atoms, as in an electride, count as an atom's unless the density has a maximum there.", "The values leave out spin–orbit coupling."], "caution": "The crystal's structure or ground state is in some doubt; see the notes after the results.", "values": {"mean_charges_e": {"La": 1.63, "Pd": -0.51, "Sn": 0.47}, "charges_of_unlike_sites_e": {"Pd1": -0.34, "Pd2": -0.56}, "mean_basin_volumes_Å3": {"La": 22.5, "Pd": 19.5, "Sn": 19.2}}, "structure": {"cell": {"a": 4.044, "b": 7.203, "c": 10.88}, "sites": [["La", "2a", 0, 0, 0], ["Pd", "2d", 0.5, 0, 0.5], ["Pd", "8l", 0, 0.1954, 0.3706], ["Sn", "4j", 0.5, 0, 0.2578]], "relaxed_in": "r²SCAN", "starting_structure": "a calculated one from the Alexandria database"}, "ground_state": {"method": "r²SCAN", "program": "our DFT code", "energy_above_hull_meV_per_atom": 104, "magnetic_order": "none"}, "notes_on_the_results": {"notes": ["The remaining notes are on the crystal's structure and ground state.", "Started from a learned potential's guess instead, DFT relaxes the crystal into another form, with space group Immm and 19.74 Å³ per atom, which is 25 meV per atom lower, and which the energy above the hull doesn't count."]}, "run_times": {"this_property": ["Our DFT code, r²SCAN single point with Bader charges (8 atoms, 540 k-points): 40 s on 4 vCPUs (Intel Xeon)."]}}